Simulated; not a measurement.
{"material": "amorphous Hf₈₀Al₂₀ oxynitride with 50% N", "nominal_atomic_percent": {"Al": 7.94, "Hf": 31.75, "N": 30.16, "O": 30.16}, "how_its_cells_were_made": "The learned potential PET-MAD-S 1.6 cooled 6 melts of about 99 atoms (starting temperature 3900 to 4500 K) at 86 to 99 K/ps, with its pressure corrected to DFT's, to 45% of their starting temperature, and then to 300 K in a few ps. VASP, in r²SCAN+rVV10 without spin, then relaxed each glass's atoms and volume at 0 K. Springs kept the hot anions from pairing. So fast a quench leaves more disorder than a real glass has, and the composition may really crystallise or unmix.", "cell": "Number 4 of 6. One cell's values scatter about the glass's.", "atoms_in_the_cell": {"Al": 8, "Hf": 31, "N": 30, "O": 29}, "structure": {"method": "A learned potential's quench, last relaxed in r²SCAN+rVV10 by our DFT code.", "cubic_cell_side_angstrom": 10.691, "positions_angstrom": {"Al": [[7.56, 6.01, 9.11], [2.7, 3.25, 9.74], [5.92, 8.11, 3.75], [3.32, 0.57, 8.25], [5.58, 3.66, 9.77], [6.21, 6.53, 0.81], [0.47, 8.8, 4.82], [0.13, 2.45, 1.09]], "Hf": [[6.39, 0.62, 3.96], [8.81, 4.66, 0.72], [9.4, 1.02, 6.24], [3.43, 8.68, 5.88], [6.4, 0.54, 8.74], [0.64, 6.17, 5.82], [1.2, 3.26, 6.78], [0.49, 0.63, 3.47], [8.35, 3.06, 8.51], [7.72, 9.07, 1.18], [3.28, 1.04, 4.82], [7.79, 8.37, 5.99], [0.21, 6.01, 9.34], [3.01, 9.32, 2.71], [0.89, 8.86, 8.06], [0.19, 8.05, 1.58], [3.16, 9.09, 10.24], [6.77, 5.28, 5.84], [1.24, 3.86, 3.57], [0.37, 1.23, 9.07], [3.16, 6.15, 8.39], [3.57, 1.69, 1.57], [9.07, 2.98, 3.55], [6.16, 4.14, 2.82], [4.9, 3.1, 6.69], [3.25, 5.97, 0.84], [8.07, 1.48, 0.74], [3.72, 5.77, 3.95], [8.9, 6.47, 3.65], [8.74, 9.14, 9.13], [5.61, 8.07, 8.66]], "N": [[2.08, 2.21, 8.34], [5.1, 4.62, 4.94], [4.94, 5.65, 2.05], [6.58, 5.06, 10.39], [1.77, 7.51, 9.32], [4.37, 7.02, 10.04], [10.42, 3.97, 2.13], [6.86, 2.29, 9.82], [4.06, 7.85, 4.05], [2.2, 1.95, 3.12], [2.03, 9.98, 4.43], [1.49, 8.07, 6.25], [7.63, 10.45, 10.25], [7.16, 6.98, 4.6], [3.55, 10.43, 1.05], [2.1, 5.11, 5.02], [7.74, 3.18, 1.89], [0.11, 2.3, 4.87], [6.57, 9.51, 4.83], [6.76, 3.91, 7.33], [9.07, 4.95, 9.27], [1.92, 10.32, 9.11], [7.29, 7.65, 10.13], [1.12, 5.2, 7.59], [4.3, 7.33, 7.18], [4.69, 9.83, 9.02], [9.81, 1.3, 2.18], [10.16, 2.43, 7.55], [10.04, 10.35, 7.93], [9.68, 2.33, 10.3]], "O": [[9.94, 7.57, 8.39], [9.61, 7.63, 5.44], [2.99, 2.73, 5.9], [5.18, 2.41, 2.66], [4.15, 4.26, 8.49], [4.16, 3.06, 0.07], [7.74, 1.26, 7.4], [2.14, 4.92, 10.13], [3.38, 10.58, 6.59], [10.4, 6.25, 0.64], [2.51, 4.94, 2.43], [7.72, 4.42, 4.26], [9.03, 8.19, 2.51], [7.16, 9.33, 7.75], [5.26, 1.62, 5.38], [10.12, 5.03, 4.6], [2.45, 7.75, 1.36], [8.07, 1.56, 4.67], [0.54, 7.46, 3.57], [1.73, 2.22, 0.32], [6.13, 8.1, 1.96], [7.21, 0.1, 2.15], [4.41, 0.02, 3.48], [7.18, 6.75, 7.42], [9.74, 9.02, 0.2], [7.79, 5.9, 1.97], [10.05, 10.19, 4.91], [1.02, 9.8, 2.07], [4.75, 1.68, 8.16]]}}, "density": {"method": "The volume that VASP's r²SCAN+rVV10 gave after the learned potential's quench.", "known_error": "It was 4% from the measured density (root mean square) in 45 oxide glasses and dense films.", "g_per_cm3": 9.02}, "thermal_conductivity": {"method": "Calculated by the harmonic theory of Allen and Feldman, in r²SCAN+rVV10 without spin, by our plane-wave PAW DFT code. That relaxed the cell's atoms again at its volume, to 0.003 eV/Å, and found its force constants by perturbation theory, at 500 eV and Γ. They were interpolated to 4×4×4 wavevectors, with the long-ranged forces of the Born charges. A mode's diffusivity sums its couplings to the others by the heat flux, and we gave that sum's delta function a Gaussian's standard deviation of 1.2 meV, which is four spacings of the lower half of the modes. The modes have Bose–Einstein statistics, and the structure is frozen at every temperature. Anharmonicity, the long free paths of sound waves, any electrons' heat and a film's interfaces are left out.", "known_error": "It usually reads low, and it failed its check on films. For about 55 bulk oxide glasses at room temperature, it gave a median 0.8 of the measured value, and 0.65 to 1.1 for eight in ten. About a quarter of those were measured as diffusivities, which we multiplied by our own heat capacities. For 19 oxide and nitride films the median was 0.8 too, but that range was 0.5 to 1.6, and it predicted the changes between one laboratory's films no better than assuming none. In–Zn and In–Ga–Zn oxides read 0.45 to 0.75, and no oxide of Hf or Zr could be checked. Other temperatures are nearly unchecked, and the cold values can be much lower still, as Si₃N₄'s was at 100 K.", "at_300_k_w_per_m_k": 0.816, "along_x_y_and_z_at_300_k_w_per_m_k": [0.821, 0.808, 0.818], "by_temperature_w_per_m_k": {"100 K": 0.399, "150 K": 0.544, "200 K": 0.661, "250 K": 0.75, "300 K": 0.816, "400 K": 0.901, "500 K": 0.949, "600 K": 0.979}}, "dielectric_response": {"method": "Perturbation theory in r²SCAN+rVV10 by our DFT code, on a shifted 2×2×2 mesh, with the ions' part from the harmonic modes at Γ. One soft mode can dominate that part in a cell.", "known_error": "These weren't themselves checked against measurements. In 356 oxide cells both constants were a median 2% above those of a method in VASP, whose static constant erred by about 25% against measured oxides. That one was 1.6 to 1.8 times too high for five of nine films with much La or Zr, and only 0.4 to 0.6 of the four highest measured constants, those of Nb₂O₅, SrTa₂O₆, LaLuO₃ and a bismuth borate.", "electronic_dielectric_constant": 5.66, "static_dielectric_constant": 23.2, "mean_born_charges_e": {"Al": 2.97, "Hf": 4.81, "N": -3.2, "O": -2.65}}, "run_times": ["r²SCAN+rVV10 relaxation, perturbation theory with a field and Allen–Feldman sums in our DFT code (98 atoms): 816 s on 16 vCPUs (AMD EPYC)."]}